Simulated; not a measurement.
{"formula": "BaPd2Sb2", "space_group": "P2_1/m", "property": "orbital make-up of the electronic states", "method": {"name": "r²SCAN+rVV10, with Löwdin's projections of the states", "program": "our DFT code", "known_error": "In our tests on 61 crystals, our DFT code and VASP agreed within 0.05 eV on a centre and 1 point on a share nine times in ten, but another choice of orbitals often changes a share by 10 to 60% of itself, and typically moves a centre by 0.1 eV, or by 0.3 for an early metal's d and 0.7 for a metal's p."}, "notes": ["Our DFT code projects the states on free atoms' orbitals, made orthogonal by Löwdin's method, and our own script averages over energy, so counts and shares are approximate.", "A shell's centre is the mean energy of the middle 80% of its filled states, over all its element's atoms, and its marks are the means around their 10% and 90% points. Its count includes its share of the bonds, so a formally empty shell has one too.", "Energies are from the Fermi level, and states are counted down to −12 eV, or −17 for Ba 5p, Sb 5s and Sb 5p. A shell may have gaps between its marks, so its centre is a mean and needn't be a level. Weight in a distant band can pull a mark far out, and the centre too.", "Densities of states are of both spins, and are converged to about 5%, except beside narrow peaks and in dips. Those at the Fermi level are averaged over about 0.1 eV, so beside a steep edge they take in its tail.", "The rest of the states lies in shells that aren't named, such as most elements' outer s, or in no orbital, as between the atoms. Most metals' empty p shells aren't projected on, so their neighbours' counts and shares take in part of that weight.", "The empty d shell of Ba is projected on for the shares, and not for the counts.", "The d shell of Ba is wide enough to take in part of the neighbours' states, so its weight at the Fermi level can be too high.", "These states are calculated without spin–orbit coupling, which would split Ba 5p and Sb 5p."], "values": {"filled_shells": {"Ba 5p": {"electrons_per_atom": 6.0, "centre_eV": -13.41, "lower_mark_eV": -13.6, "upper_mark_eV": -12.4}, "Pd 4d": {"electrons_per_atom": 9.4, "centre_eV": -3.18, "lower_mark_eV": -4.6, "upper_mark_eV": -1.6}, "Sb 5s": {"electrons_per_atom": 1.7, "centre_eV": -9.48, "lower_mark_eV": -11.0, "upper_mark_eV": -3.8}, "Sb 5p": {"electrons_per_atom": 3.7, "centre_eV": -3.09, "lower_mark_eV": -5.6, "upper_mark_eV": -0.5}}, "states_at_the_fermi_level_per_eV_per_atom": 0.47, "mean_states_per_eV_per_atom_in_ranges_from_the_fermi_level": {"−1.5 to 0 eV": 0.59, "−0.3 to 0 eV": 0.55, "0 to 0.3 eV": 0.47, "0 to 1.5 eV": 0.35}, "shares_at_the_fermi_level_percent": {"Sb 5p": 45, "Pd 4d": 27, "Ba 5d": 18, "Sb 5s": 4, "the rest": 6}, "states_at_the_fermi_level_per_eV_per_atom_of_its_element": {"Ba 5d": 0.43, "Pd 4d": 0.32, "Sb 5s": 0.046, "Sb 5p": 0.53}}, "structure": {"cell": {"a": 4.761, "b": 4.737, "c": 10.713, "beta": 90.79}, "sites": [["Ba", "2e", 0.246, 0.25, 0.2446], ["Pd", "2e", 0.249, 0.25, 0.6234], ["Pd", "2e", 0.781, 0.25, 0.0003], ["Sb", "2e", 0.2683, 0.25, 0.8773], ["Sb", "2e", 0.7471, 0.25, 0.4998]], "relaxed_in": "r²SCAN+rVV10", "starting_structure": "a calculated one from the Alexandria database"}, "ground_state": {"method": "r²SCAN+rVV10", "program": "our DFT code", "energy_above_hull_meV_per_atom": 0, "magnetic_order": "none"}, "notes_on_the_results": {"notes": ["Within 1.5 eV of the Fermi level the density of states, per eV and atom and averaged over about 0.1 eV, is highest (0.76) at −1.25 eV. Within 1.5 eV of the Fermi level it is lowest (0.21) at the upper end of that range."]}, "run_times": {"this_property": ["Our DFT code, r²SCAN+rVV10 single point with density of states, 2 runs (10 atoms, 256 k-points, 1,176-point k-mesh for the density of states): 81 to 93 s each on 16 vCPUs (Intel Xeon).", "Of these, the runs added for the analysis of the shells (methods run: r²SCAN+rVV10) used 22 vCPU-minutes.", "Of these, the runs added for the analysis of the Fermi level (methods run: r²SCAN+rVV10) used 25 vCPU-minutes.", "A calculation may also rest on runs that weren't added for it."]}}